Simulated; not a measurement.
{"formula": "Li5SbS3I2", "space_group": "Pnnm", "property": "effective masses", "method": {"name": "r²SCAN without spin–orbit coupling or phonons, as the bare bands' conductivity masses, averaged over each edge's carriers at 300 K", "program": "The DFT code and BoltzTraP2 26.3.1", "known_error": "In our tests against HSE06 with spin–orbit coupling, r²SCAN's mean masses were 8% off for the electrons of 12 semiconductors and 13% off for the holes of nine, which were mostly too light."}, "notes": ["A carrier's mass is the harmonic mean over directions.", "The distance to the next band is the least at one k-point, among the states within 0.1 eV of the edge.", "Spin–orbit coupling on its heavy atoms can change the masses markedly.", "Values are capped at 50 mₑ. A heavier mass is only rough, and the interpolation's noise can make it far too light.", "The remaining notes are on the crystal's structure and ground state.", "The gap in r²SCAN is typically 20 to 30% too narrow, by our tests."], "caution": "The crystal's structure or ground state is in some doubt; see the notes after the results.", "structure": {"cell": {"a": 10.453, "b": 13.536, "c": 7.539}, "sites": [["Li", "4g", 0.1878, 0.0386, 0], ["Li", "8h", 0.0611, 0.4026, 0.231], ["Li", "8h", 0.2016, 0.748, 0.2509], ["Sb", "4g", 0.2999, 0.5052, 0], ["S", "4g", 0.2008, 0.3404, 0], ["S", "8h", 0.1715, 0.5671, 0.2481], ["I", "4g", 0.0572, 0.8582, 0], ["I", "4g", 0.4275, 0.7627, 0]], "relaxed_in": "r²SCAN", "starting_structure": "a measured one from the Crystallography Open Database"}, "values": {"electron_mass_mₑ": 0.63, "electron_masses_by_direction_mₑ": {"along c": 0.39, "along a": 0.68, "along b": 1.5}, "electron_density_of_states_mass_mₑ": 0.69, "effective_density_of_conduction_states_at_300_K_per_cm3": 1.4e+19, "conduction_bottom_at": "Γ", "distance_to_the_next_conduction_band_eV": 0.08, "hole_mass_mₑ": 2.4, "hole_masses_by_direction_mₑ": {"along a": 0.82, "along c": 37, "along b": "over 50"}, "hole_density_of_states_mass_mₑ": 7.8, "effective_density_of_valence_states_at_300_K_per_cm3": 5.5e+20, "valence_top_at": "Γ", "distance_to_the_next_valence_band_eV": 0.0}, "ground_state": {"method": "r²SCAN", "program": "dft", "energy_above_hull_meV_per_atom": 0, "magnetic_order": "none"}, "notes_on_the_results": {"notes": ["Holes, whose edge lies at Γ: 0.82 mₑ along a, 37.3 along c and 59 along b, with a harmonic mean of 2.38. Their density-of-states mass, with all bands and valleys, is 7.81 mₑ. At the edge's own wavevector, the next band lies 0.01 eV lower. Among the states within 0.1 eV of the edge, that vertical distance falls to zero.", "The remaining notes are on the crystal's structure and ground state.", "The competing phase LiI in space group P6_3mc has its ions in tetrahedra, and isn't the usual form, which is rock salt."]}, "run_times": {"this_property": ["r²SCAN single point with band energies, 7 runs (44 atoms, 12 k-points): from 11 s (bands at 1 k-point) to 2.4 min (bands at 320 k-points) on 16 vCPUs (AMD EPYC), summing to 8.6 min.", "BoltzTraP2, band interpolation and Boltzmann transport (44 atoms, 8 bands, 426 irreducible k-points): 5 s on 4 vCPUs (AMD EPYC).", "Together these used 2.3 vCPU-hours."]}}